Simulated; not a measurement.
{"capacitor": "A film of polar (Pca2₁) Hf₀.₅Zr₀.₅O₂ (111), 6 cation planes thick, at the polar bulk's lattice, between Ir(111) electrodes, with 1/2 O added for each outermost cation at the top face", "model": "It's a periodic stack at 0 K, which starts as one domain with abrupt, coherent interfaces, though the search may move their outermost anions. One slab of the electrode joins the film's top to the next image's bottom, which shorts the capacitor. The cell's area is 45.3 Å², each plane has 4 of the film's cations, and the electrodes are strained onto it. The alloy is one ordered arrangement, with the same composition in every layer, so its gap can differ from a random alloy's. Unless a change is named, the film starts stoichiometric, with each face ending in a whole plane of O, one for each outermost cation. Its polar axis is at about 55° to its normal. Polarisation is counted from the cubic fluorite's, with every O kept between its two planes of cations.", "method": "Plane-wave PAW DFT in VASP 6.6.1 at 520 eV, with 4 irreducible k-points, Gaussian smearing of 0.15 eV and no spin. For each face the learned potential PET-MAD proposed structures, from a basin-hopping search of the registry and the outermost atoms' places, at one orientation of the electrode. Where it found several low ones, they were ranked by three DFT steps each, in a film of 4 cation planes whose middle was held as in the bulk. The whole stack's atoms and its third cell vector were then relaxed in r²SCAN+rVV10, with PET-MAD proposing the steps. Every other method is a single point on that structure. A barrier is the distance from the Fermi level to the film's band edge, extrapolated to its outermost cations along the straight line of the electrostatic potential at its middle's atoms, whose slope is the field. In a polar (001) fluorite that line is fitted with a tail from each face, which falls to 31% a plane, so its field is the one that the middle would have without the faces' distortions. r²SCAN+rVV10's edges are those of a crystal that repeats the film's middle, on a Γ-centred mesh and without spin–orbit coupling. Each other method's edges are those, moved by its difference from r²SCAN+rVV10 in the bulk. r²SCAN+rVV10, PBEsol, LDA and RPBE, whose gaps are too small, are each self-consistent in the whole stack, as is TASK, whose gap is wider. The values with HSE06's edges keep r²SCAN+rVV10's potential and Fermi level in the stack. The polarisation is the Berry phase of the crystal that repeats the middle, and the displacement field adds the electrons' response to the film's field, by PBEsol's optical permittivity. A layer's offset is null where it lacks a fifth or more of the bulk's anions. A contact is a pair within 1.2 times the sum of its covalent radii, and isn't a bond where anions lie between two metals.", "known_errors": "These ideal interfaces miss our marks against measured ones, which are rough, oxidised and full of defects. Our 52 barriers with HSE06's edges are a mean of 0.6 eV (28%) off, counting three that we couldn't calculate as wholly wrong, and their changes between electrodes 0.47 eV (94%), with 71% of signs right. In GaN the Fermi level always came out too near the valence band, by up to 1.2 eV. In our own tests, HSE06 in the whole stack differed from its edges alone by a mean of 0.15 eV, and by up to 0.7 (25%). An electrode twice as thick moved two stacks' barriers by up to 0.07 eV (3%), and Quantum ESPRESSO matched VASP's PBEsol barriers to a mean of 0.01 eV (under 1%). The barriers' changes on switching also miss our mark. Eight are a mean of 0.7 eV (130%) from measured ones, which is worse than guessing no change. SrRuO₃'s screening length on BaTiO₃ is 2.1 and 3.4 times two measured ones. An electrode twice as thick moved two stacks' changes by 0.05 eV (14 and 10%). The four built-in voltages that we checked against measurements were a mean of 1.3 V (about 190%) off, and two had the wrong sign. These energies have no measured values to be checked against. Faces of nearly the same energy can have very different barriers, and the search can miss a lower one. Between HfO₂, Hf₀.₅Zr₀.₅O₂ and ZrO₂ on one electrode, beyond the usual shift between those films, 30% of the barriers differed by over 0.25 eV (14% of their mean), and the worst by 2.5 eV, which can reverse the change on switching. So such a difference may come from the face that was found, and not from the film or electrode.", "numerical_checks": {"polarised_upwards": "The relaxation took 5 DFT points, and left a largest force of 0.020 eV/Å. A single point with spin ended with no moment over 0.05 µB. A finer k-mesh moves PBEsol's barriers by up to 0.002 eV (0.1% of its gap), and the voltage across the film from 0.385 to 0.382 V (by 1%).", "polarised_downwards": "The relaxation took 4 DFT points, and left a largest force of 0.026 eV/Å. A single point with spin ended with no moment over 0.05 µB. A finer k-mesh moves PBEsol's barriers by up to 0.006 eV (0.2% of its gap), and the voltage across the film from 0.524 to 0.517 V (by 1%)."}, "the_film's_bulk": {"lattice": "stress-free", "atoms_in_its_cell": 12, "that_cell's_r²SCAN+rVV10_edges_A": [5.245, 5.035, 5.057], "angles_deg": [90.0, 90.0, 90.0], "gaps_eV": {"r²SCAN+rVV10": 4.59, "PBEsol": 4.03, "LDA": 3.97, "RPBE": 4.14, "TASK": 5.33, "HSE06": 5.75}, "the_polar_phase's_r²SCAN+rVV10_polarisation_across_the_film_uC_per_cm2": 31.9, "its_PBEsol_optical_permittivity": 5.31}, "the_electrodes": {"crystal": "fcc Ir", "face": "Ir(111)", "r²SCAN+rVV10_bulk_a_b_c_A": [3.847, 3.847, 3.847], "principal_strains_to_fit_the_film_percent": [1.8, -0.8], "atomic_planes": 5, "atoms_in_its_first_plane": {"Ir": 7}}, "on_switching": {"about": "Each polarity has its own lowest interfaces, so these include any change in their bonding or registry, which a real electrode may not follow. The effective screening length is ε₀ times the barrier's change over the displacement field's, and is negative where that bonding outweighs the imperfect screening.", "the_bottom_electrode": {"electron_barrier_with_the_polarisation_pointing_away_less_towards_it_eV": {"r²SCAN+rVV10": -0.11, "PBEsol": -0.1, "LDA": -0.09, "RPBE": -0.11, "TASK": -0.11, "the_methods_agree_in_sign": "yes", "PBEsol_on_a_finer_k-mesh": -0.1}, "r²SCAN+rVV10_effective_screening_length_A": -0.015}, "the_top_electrode": {"electron_barrier_with_the_polarisation_pointing_away_less_towards_it_eV": {"r²SCAN+rVV10": 0.28, "PBEsol": 0.24, "LDA": 0.24, "RPBE": 0.24, "TASK": 0.32, "the_methods_agree_in_sign": "yes", "PBEsol_on_a_finer_k-mesh": 0.24}, "r²SCAN+rVV10_effective_screening_length_A": 0.039}, "built-in_voltage_as_the_top's_electron_barrier_less_the_bottom's_interpolated_to_no_displacement_field_V": {"r²SCAN+rVV10": 0.54, "PBEsol": 0.47, "LDA": 0.48, "RPBE": 0.48, "TASK": 0.63, "the_methods_agree_in_sign": "yes"}, "mean_of_the_two_electron_barriers_upwards_less_downwards_eV": {"r²SCAN+rVV10": -0.19, "PBEsol": -0.17, "LDA": -0.17, "RPBE": -0.17, "TASK": -0.21, "the_methods_agree_in_sign": "yes"}, "energy_polarised_upwards_less_downwards_J_per_m2": {"r²SCAN+rVV10": -0.62, "PBEsol": -0.54, "LDA": -0.57, "RPBE": -0.42, "the_methods_agree_in_sign": "yes", "PBEsol_on_a_finer_k-mesh": -0.54}, "r²SCAN+rVV10_voltage_on_the_top_electrode_that_would_make_both_equally_stable_to_first_order_V": 0.99}, "what_the_change_does": {"about": "These are against the same capacitor with no change. The changed face was searched afresh, so they include any change in its reconstruction or registry, which can outweigh a small change's own effect. The O comes from O₂ at 0 K, with no zero-point energy or correction of the molecule's binding.", "without_the_change": "It stays polar, with 106% of the bulk's polarisation across its middle.", "polarised_upwards": {"outcome": "It stays polar, with 119% of the bulk's polarisation across its middle.", "shift_of_the_top's_electron_barrier_eV": {"r²SCAN+rVV10": 0.36, "PBEsol": 0.31, "LDA": 0.31, "RPBE": 0.31, "TASK": 0.43, "the_methods_agree_in_sign": "yes"}, "energy_of_the_change_eV_for_each_atom_added": {"r²SCAN+rVV10": -2.27, "PBEsol": -2.08, "LDA": -2.46, "RPBE": -1.66, "the_methods_agree_in_sign": "yes", "PBEsol_on_a_finer_k-mesh": -2.04}}, "polarised_downwards": {"outcome": "It stays polar, with 79% of the bulk's polarisation across its middle.", "shift_of_the_top's_electron_barrier_eV": {"r²SCAN+rVV10": 0.78, "PBEsol": 0.67, "LDA": 0.68, "RPBE": 0.69, "TASK": 0.89, "the_methods_agree_in_sign": "yes"}, "energy_of_the_change_eV_for_each_atom_added": {"r²SCAN+rVV10": -1.39, "PBEsol": -1.31, "LDA": -1.66, "RPBE": -1.06, "the_methods_agree_in_sign": "yes", "PBEsol_on_a_finer_k-mesh": -1.28}}}, "polarised_upwards": {"outcome": "It stays polar, with 119% of the bulk's polarisation across its middle.", "between_the_outermost_cation_planes_A": 14.72, "barriers_at_the_bottom_and_top_eV": {"HSE06's edges on r²SCAN+rVV10's line-up": {"for_electrons": [2.62, 3.06], "for_holes": [3.14, 2.7]}, "r²SCAN+rVV10": {"for_electrons": [2.2, 2.64], "for_holes": [2.41, 1.97]}, "PBEsol": {"for_electrons": [1.89, 2.28], "for_holes": [2.15, 1.76]}, "LDA": {"for_electrons": [1.84, 2.22], "for_holes": [2.15, 1.77]}, "RPBE": {"for_electrons": [1.96, 2.35], "for_holes": [2.19, 1.8]}, "TASK": {"for_electrons": [2.64, 3.14], "for_holes": [2.7, 2.2]}, "PBEsol_on_a_finer_k-mesh": {"for_electrons": [1.89, 2.28], "for_holes": [2.15, 1.76]}}, "upward_field_in_the_film_MV_per_cm": {"r²SCAN+rVV10": 3.0, "PBEsol": 2.6, "LDA": 2.6, "RPBE": 2.7, "TASK": 3.4}, "r²SCAN+rVV10_in_the_middle": {"upward_polarisation_of_its_structure_at_no_field_uC_per_cm2": 37.9, "upward_displacement_field_uC_per_cm2": 39.3, "strain_across_the_film_percent": -0.1}, "r²SCAN+rVV10_cation_planes_from_the_bottom": {"height_A": [0.0, 2.95, 5.9, 8.85, 11.79, 14.72], "cations'_offset_above_their_layer's_anions_A": [0.15, 0.2, 0.19, 0.19, 0.19, 0.21], "that_offset_in_the_bulk_A": [0.17, 0.17, 0.17, 0.17, 0.17, 0.17], "states_at_the_Fermi_level_per_eV_and_cation": [0.046, 0.0027, 0.00015, 8.9e-05, 0.0018, 0.035], "cations'_mean_Bader_charge_e": [2.61, 2.67, 2.67, 2.67, 2.67, 2.63]}, "r²SCAN+rVV10_interfaces": {"bottom": {"outermost_cations_to_the_electrode's_first_plane_A": 2.96, "that_plane's_buckling_A": 0.15, "outermost_non-metals'_heights_beyond_those_cations_A": {"O": [0.47, 0.79, 0.88, 1.03]}, "contacts_from_the_film_to_the_electrode": [{"pair": "O–Ir", "per_nm2": 8.8, "shortest_and_mean_A": [1.98, 2.14]}, {"pair": "Hf–Ir", "per_nm2": 15.5, "shortest_and_mean_A": [3.0, 3.46]}, {"pair": "Zr–Ir", "per_nm2": 13.3, "shortest_and_mean_A": [3.07, 3.41]}], "Bader_charge_of_the_electrode's_nearer_half_e_per_nm2": 0.8, "outermost_non-metals'_mean_Bader_charges_e": {"O": -1.21}, "search": "PET-MAD relaxed 192 structures, and DFT tried 2. In J/m² over the chosen one they had 0.00, 0.03 in r²SCAN+rVV10, roughly, and 0.00, 0.07 on PET-MAD."}, "top": {"outermost_cations_to_the_electrode's_first_plane_A": 3.04, "that_plane's_buckling_A": 0.17, "outermost_non-metals'_heights_beyond_those_cations_A": {"O": [-0.49, 0.79, 0.93, 0.96, 1.16, 1.5]}, "contacts_from_the_film_to_the_electrode": [{"pair": "O–Ir", "per_nm2": 15.5, "shortest_and_mean_A": [1.96, 2.16]}, {"pair": "Hf–Ir", "per_nm2": 13.3, "shortest_and_mean_A": [2.95, 3.5]}, {"pair": "Zr–Ir", "per_nm2": 13.3, "shortest_and_mean_A": [3.27, 3.46]}], "Bader_charge_of_the_electrode's_nearer_half_e_per_nm2": 2.45, "outermost_non-metals'_mean_Bader_charges_e": {"O": -1.19}, "search": "PET-MAD relaxed 192 structures, and DFT tried 4. In J/m² over the chosen one they had 0.00, 0.04, 0.04, 0.07 in r²SCAN+rVV10, roughly, and 0.00, 0.02, 0.02, 0.08 on PET-MAD."}}, "r²SCAN+rVV10_structure": {"formula": "O50Hf12Zr12Ir35", "cell_A": [[-3.486, 6.227, 0.0], [-7.27, 0.0, 0.0], [-0.056, -3.19, 29.534]], "only_these_atoms_are_printed": "those from 0.7 Å inside the outermost cations' planes to 3.7 Å outside", "atoms_x_y_z_A": "Ir -6.46 0.16 -3.03; Ir -5.86 2.78 -3.01; Ir -7.93 4.57 -3.01; Ir -3.88 1.01 -2.99; Ir -1.23 1.88 -2.92; Ir -5.35 5.44 -2.89; Ir -3.31 3.70 -2.89; O -7.93 4.49 -1.03; O -1.09 1.64 -0.88; O -3.34 4.14 -0.79; O -5.52 5.34 -0.53; O -5.67 1.16 -0.47; Hf -3.56 6.18 -0.17; Zr -5.21 3.15 -0.03; Zr -7.41 6.21 -0.01; Hf -8.98 3.22 0.21; O -3.46 1.99 0.54; O -5.08 5.44 14.11; O -8.64 3.53 14.23; Hf -6.75 4.25 14.59; Zr -3.17 4.35 14.63; Zr -1.03 1.33 14.72; Hf -4.90 1.41 14.96; O -6.77 0.05 15.51; O -2.81 1.54 15.65; O -4.72 3.46 15.69; O -6.98 2.57 15.89; O -7.70 5.30 16.23; Ir -3.70 6.10 17.68; Ir -2.33 1.65 17.71; Ir -4.35 3.46 17.73; Ir -8.96 4.33 17.75; Ir -6.36 5.22 17.82; Ir -4.89 0.77 17.84; Ir -6.95 2.54 17.85"}}, "polarised_downwards": {"outcome": "It stays polar, with 79% of the bulk's polarisation across its middle.", "between_the_outermost_cation_planes_A": 14.76, "barriers_at_the_bottom_and_top_eV": {"HSE06's edges on r²SCAN+rVV10's line-up": {"for_electrons": [2.73, 3.34], "for_holes": [2.99, 2.38]}, "r²SCAN+rVV10": {"for_electrons": [2.31, 2.92], "for_holes": [2.25, 1.64]}, "PBEsol": {"for_electrons": [1.99, 2.51], "for_holes": [2.0, 1.48]}, "LDA": {"for_electrons": [1.93, 2.46], "for_holes": [2.01, 1.48]}, "RPBE": {"for_electrons": [2.07, 2.59], "for_holes": [2.04, 1.51]}, "TASK": {"for_electrons": [2.75, 3.46], "for_holes": [2.54, 1.83]}, "PBEsol_on_a_finer_k-mesh": {"for_electrons": [2.0, 2.51], "for_holes": [1.99, 1.48]}}, "upward_field_in_the_film_MV_per_cm": {"r²SCAN+rVV10": 4.1, "PBEsol": 3.6, "LDA": 3.6, "RPBE": 3.6, "TASK": 4.8}, "r²SCAN+rVV10_in_the_middle": {"upward_polarisation_of_its_structure_at_no_field_uC_per_cm2": -25.3, "upward_displacement_field_uC_per_cm2": -23.3, "strain_across_the_film_percent": 0.2}, "r²SCAN+rVV10_cation_planes_from_the_bottom": {"height_A": [0.0, 2.93, 5.88, 8.83, 11.79, 14.76], "cations'_offset_above_their_layer's_anions_A": [-0.2, -0.14, -0.14, -0.14, -0.14, -0.12], "that_offset_in_the_bulk_A": [-0.17, -0.17, -0.17, -0.17, -0.17, -0.17], "states_at_the_Fermi_level_per_eV_and_cation": [0.06, 0.0031, 0.00015, 5.7e-05, 0.001, 0.018], "nearest_phase_of_each_layer": ["polar downwards, but distorted", "polar downwards", "polar downwards", "polar downwards", "polar downwards", "polar downwards, but distorted"], "cations'_mean_Bader_charge_e": [2.56, 2.67, 2.67, 2.67, 2.67, 2.65]}, "r²SCAN+rVV10_interfaces": {"bottom": {"outermost_cations_to_the_electrode's_first_plane_A": 2.81, "that_plane's_buckling_A": 0.19, "outermost_non-metals'_heights_beyond_those_cations_A": {"O": [-0.24, 0.65, 0.77, 0.81]}, "contacts_from_the_film_to_the_electrode": [{"pair": "O–Ir", "per_nm2": 6.6, "shortest_and_mean_A": [2.03, 2.08]}, {"pair": "Zr–Ir", "per_nm2": 15.5, "shortest_and_mean_A": [2.91, 3.34]}, {"pair": "Hf–Ir", "per_nm2": 13.3, "shortest_and_mean_A": [2.95, 3.3]}], "Bader_charge_of_the_electrode's_nearer_half_e_per_nm2": -1.12, "outermost_non-metals'_mean_Bader_charges_e": {"O": -1.24}, "search": "PET-MAD relaxed 192 structures, and DFT tried 3. In J/m² over the chosen one they had 0.00, 0.08, 0.00 in r²SCAN+rVV10, roughly, and 0.00, 0.04, 0.06 on PET-MAD."}, "top": {"outermost_cations_to_the_electrode's_first_plane_A": 3.41, "that_plane's_buckling_A": 0.17, "outermost_non-metals'_heights_beyond_those_cations_A": {"O": [0.24, 0.5, 1.19, 1.32, 2.07, 2.22]}, "contacts_from_the_film_to_the_electrode": [{"pair": "O–Ir", "per_nm2": 17.7, "shortest_and_mean_A": [2.01, 2.08]}, {"pair": "Hf–Ir", "per_nm2": 4.4, "shortest_and_mean_A": [3.43, 3.53]}, {"pair": "Zr–Ir", "per_nm2": 6.6, "shortest_and_mean_A": [3.62, 3.65]}], "Bader_charge_of_the_electrode's_nearer_half_e_per_nm2": 4.2, "outermost_non-metals'_mean_Bader_charges_e": {"O": -1.13}, "search": "PET-MAD relaxed 192 structures, and DFT tried 4. In J/m² over the chosen one they had 0.00, 0.00, 0.02, 0.04 in r²SCAN+rVV10, roughly, and -0.02, 0.00, 0.02, 0.05 on PET-MAD."}}, "r²SCAN+rVV10_structure": {"formula": "O50Hf12Zr12Ir35", "cell_A": [[-3.486, 6.227, 0.0], [-7.27, 0.0, 0.0], [-2.345, 0.807, 29.8]], "only_these_atoms_are_printed": "those from 0.7 Å inside the outermost cations' planes to 3.7 Å outside", "atoms_x_y_z_A": "Ir -8.13 2.05 -2.88; Ir -6.09 0.28 -2.87; Ir -5.50 2.93 -2.83; Ir -7.57 4.73 -2.81; Ir -2.88 3.83 -2.81; Ir -3.44 1.21 -2.78; Ir -4.88 5.66 -2.68; O -5.70 2.82 -0.81; O -7.78 4.53 -0.77; O -4.27 6.06 -0.65; Zr -9.69 4.92 -0.08; Zr -7.53 1.93 -0.03; Hf -5.88 4.83 -0.03; Hf -4.02 1.94 0.14; O -2.13 2.68 0.24; O -5.74 0.71 0.54; O -7.35 4.23 14.21; Hf -1.77 2.90 14.64; Zr -5.60 2.99 14.69; Zr -6.84 6.18 14.75; Hf -10.61 6.09 14.94; O -5.10 0.92 14.98; O -7.35 1.88 15.00; O -5.07 5.03 15.26; O -9.54 4.45 15.94; O -2.64 1.52 16.07; O -6.28 3.41 16.82; O -6.88 0.61 16.98; Ir -9.43 4.05 18.07; Ir -2.74 1.37 18.10; Ir -7.40 2.26 18.16; Ir -6.79 4.93 18.18; Ir -4.74 3.15 18.20; Ir -5.26 0.45 18.20; Ir -4.23 5.75 18.24"}}, "run_times": ["r²SCAN+rVV10 relaxation of the film's bulk crystal in VASP (12 atoms): 830 s on 32 vCPUs (AMD EPYC).", "r²SCAN+rVV10, PBEsol, LDA, RPBE, TASK band edges of the film's bulk crystal in VASP (12 atoms): 117 s on 32 vCPUs (AMD EPYC).", "HSE06 band edges of the film's bulk crystal in VASP (12 atoms): 3,415 s on 32 vCPUs (AMD EPYC).", "r²SCAN+rVV10 Berry phases and PBEsol optical permittivity of the film's bulk crystal in VASP (12 atoms): 938 s on 32 vCPUs (AMD EPYC).", "r²SCAN+rVV10 relaxation of an electrode's bulk crystal in VASP (4 atoms): 359 s on 16 vCPUs (AMD EPYC).", "r²SCAN+rVV10 relaxation and single points of a molecule in VASP (2 atoms): 313 s on 16 vCPUs (AMD EPYC).", "search for an interface's structure with the learned potential PET-MAD, 4 runs (71 to 73 atoms): 267 to 488 s each on 32 vCPUs (AMD EPYC, Intel Xeon).", "first relaxation of a capacitor with the learned potential PET-MAD, 15 runs (83 to 109 atoms): 11 to 27 s each on 8 vCPUs (AMD EPYC, Intel Xeon).", "r²SCAN+rVV10 relaxation of a capacitor in VASP, with steps from PET-MAD, 15 runs (83 to 109 atoms): 931 to 4,633 s each on 32 vCPUs (AMD EPYC, Intel Xeon).", "r²SCAN+rVV10 single point of a capacitor in VASP, with Bader charges by critic2, 3 runs (107 to 109 atoms): 595 to 960 s each on 32 vCPUs (AMD EPYC).", "PBEsol, LDA, RPBE single points of a capacitor in VASP, 3 runs (107 to 109 atoms): 667 to 1,119 s each on 32 vCPUs (AMD EPYC).", "PBEsol single point of a capacitor in VASP, 3 runs (107 to 109 atoms): 824 to 1,241 s each on 32 vCPUs (AMD EPYC, Intel Xeon).", "r²SCAN+rVV10 single point of a capacitor with spin in VASP, 3 runs (107 to 109 atoms): 1,402 to 2,492 s each on 32 vCPUs (AMD EPYC, Intel Xeon).", "TASK single point of a capacitor in VASP, 3 runs (107 to 109 atoms): 703 to 919 s each on 32 vCPUs (AMD EPYC, Intel Xeon).", "r²SCAN+rVV10 band edges and Berry phase of a crystal that repeats the film's middle in VASP, 3 runs (12 atoms): 64 to 163 s each on 32 vCPUs (AMD EPYC, Intel Xeon)."]}